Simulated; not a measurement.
{"formula": "C7H7N5O2S", "space_group": "P-1", "property": "band gap", "method": {"name": "HSE06, without phonons or spin–orbit coupling, but for the values that name the coupling", "program": "dft", "known_error": "In our tests on crystals of molecules or rare-gas atoms, HSE06's gap was 2 to 4.6 eV narrower than our G₀W₀'s and 3.8 narrower than one measured band gap, though 0.3 above one edge of absorption."}, "notes": ["HSE06's band edges were sought on its k-mesh, at points where the ground state's bands lie at or near their edges, and where its own levels pointed to a narrower gap. So a place that symmetry doesn't fix is usually taken from those bands, and is only rough.", "Coordinates of k are in the reciprocal axes of the conventional cell."], "structure": {"cell": {"a": 6.78, "b": 7.105, "c": 10.136, "alpha": 88.13, "beta": 99.82, "gamma": 110.35}, "sites": [["C", "2i", -0.0007, 0.3205, 0.2181], ["C", "2i", 0.0129, 0.2501, 0.0941], ["C", "2i", 0.1528, 0.7724, 0.0123], ["C", "2i", 0.1759, 0.6303, 0.7635], ["C", "2i", 0.3284, 0.7229, 0.9945], ["C", "2i", 0.3399, 0.6518, 0.8712], ["C", "2i", 0.4053, 0.7227, 0.3609], ["H", "2i", 0.1447, 0.8281, 0.1087], ["H", "2i", 0.1492, 0.2097, 0.0823], ["H", "2i", 0.1363, 0.6785, 0.4413], ["H", "2i", 0.1877, 0.5789, 0.6667], ["H", "2i", 0.2842, 0.9268, 0.4127], ["H", "2i", 0.4574, 0.7397, 0.0773], ["H", "2i", 0.4762, 0.6138, 0.8564], ["O", "2i", 0.1233, 0.3576, 0.4762], ["O", "2i", 0.2821, 0.1784, 0.3447], ["N", "2i", 0.1526, 0.1693, 0.7614], ["N", "2i", 0.2649, 0.7787, 0.4093], ["N", "2i", 0.2853, 0.1545, 0.7145], ["N", "2i", 0.4023, 0.542, 0.3334], ["N", "2i", 0.4194, 0.1123, 0.6644], ["S", "2i", 0.2067, 0.3431, 0.3554]], "relaxed_in": "r²SCAN+rVV10", "starting_structure": "a measured one from the Crystallography Open Database"}, "values": {"band_gap_eV": 4.78, "gap_type": "indirect", "valence_top_at": "zone-boundary point k = (0.5, 0, 0)", "conduction_bottom_at": "near k = (0.07, 0.35, 0.05)", "least_direct_gap_eV": 4.85, "least_direct_gap_at": "zone-boundary point k = (0, 0.5, −0.5)", "band_gap_with_spin_orbit_eV": 4.78}, "ground_state": {"method": "r²SCAN+rVV10", "program": "dft", "energy_above_hull_meV_per_atom": 310, "band_gap_eV": 3.91, "magnetic_order": "none"}, "notes_on_the_results": {"notes": ["Spin–orbit coupling doesn't change the gap in r²SCAN on this structure, and so is taken not to change HSE06's.", "The remaining notes are on the crystal's structure and ground state.", "Its volume ends 7% smaller than in the measured structure from which it began. The calculation leaves out thermal and zero-point expansion."]}, "run_times": {"this_property": ["HSE06 single point with band energies (44 atoms, 18 k-points, bands at 8 k-points): 59 s on 16 vCPUs (Intel Xeon).", "r²SCAN single point, 2 runs (44 atoms): 9 s (24 k-points) and 29 s (90 k-points) on 16 vCPUs (Intel Xeon).", "r²SCAN single point with band energies, 3 runs (44 atoms, 24 k-points): from 19 s (bands at 30 k-points) to 28 s (bands at 88 k-points) on 16 vCPUs (Intel Xeon), summing to 69 s.", "r²SCAN+SOC single point with band energies (44 atoms, 24 k-points, with a search for the band edges over many further k-points): 40 s on 16 vCPUs (Intel Xeon).", "Together these used 55 vCPU-minutes.", "Of these, the runs added for a study of the band edges with spin–orbit coupling (methods run: r²SCAN, r²SCAN+SOC) used 39 vCPU-minutes.", "A calculation may also rest on runs that weren't added for it."]}}